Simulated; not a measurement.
{"series": "H that leaves one passivated site, to end in a nearby bond (at H131, a dangling bond on N, backed by two Si) in a stack of nitrided SiO₂ on strained Si₀.₇₅Ge₀.₂₅(110), by the charge", "what_changes": "the charge", "about": "These values are gathered from the members' own records, and the series may have further members that aren't given here. A pair of members is compared in the methods that have both. The methods disagree on it if two put it in opposite orders, each by more than any stated margin, and it's otherwise too close to tell if one is within that margin. Signs are counted likewise. A percentage is null where the mean size is within the margin. Agreement between methods doesn't show that they're right.", "quantities": [{"quantity": "the barrier from the start, in eV", "methods_and_checks": ["Plane-wave PAW DFT, with waves that fade out about a cutoff of 510 eV and end at 561, the one k-point (¼, ¼, ¼) and 0.01 eV of Gaussian smearing. A learned potential proposed each route, and r²SCAN and HSE06 each relaxed its ends and its elastic band, unless a member's note says otherwise. The other hybrids are single points on HSE06's path, and the other functionals on r²SCAN's. Each member has its own lowest route, so the partner atoms can differ, as well as what the series changes. A route has a start and an end. Each is this route's own local minimum, with the reactants or the products side by side, and their lowest form can lie well under it. Against 10 measured activation energies of H₂'s reaction with dangling bonds and of the H's loss, with zero-point terms, HSE06 was 0.35 eV off on average (16% of their size). That missed our marks, but beat predicting no change between like cases. The others' mean misses were: HISS 0.36 eV (17%), r²SCAN 0.39 eV (18%). At the Si and Ge of a channel, its barriers counted from H₂ in the gas were on average 0.33 eV too low (21%), and its energies to free an H atom 0.48 eV too high (18%). Some of the measured barriers count from H₂ dissolved in the oxide, which could move that first error by 0.1 eV (6%) either way. Those are all in Si, SiGe, SiC or SiO₂, and no other material's, passivant's or step's energy was checked."], "members": [{"member": "no added charge", "note": "It breaks Si1–Si3 and N130–H236. It forms Si1–N130 and Si3–H236. In HSE06 N130 doesn't end bare, but bonded to Si1 too. In HSE06 and r²SCAN H236 ends on Si3 alone, and not midway in a bond.", "HSE06": 3.19, "HISS": 3.43, "r²SCAN": 3.01, "RPBE": 2.91}, {"member": "+1", "note": "It breaks Si1–Si3 and N130–H236. It forms Si1–N130 and Si3–H236. In r²SCAN N130 doesn't end bare, but bonded to Si1 too. In r²SCAN H236 ends on Si3 alone, and not midway in a bond. The hybrids' values are single points on r²SCAN's path. In HSE06, HISS and r²SCAN throughout the step a carrier stays in the stack's own bands, or on atoms further from the site, so the reacting atoms have another charge than the cell's, and the energies have no correction.", "HSE06": 3.24, "HISS": 3.49, "r²SCAN": 3.05}], "agreement": {"margin": 0.05, "all methods": {"on_each_member's_sign": {"agree": 2, "disagree": 0}, "on_each_pair's_order": {"agree": 0, "disagree": 0, "too_close_to_tell": 1}}, "HISS against HSE06": {"on_each_member's_sign": {"agree": 2, "disagree": 0}, "on_each_pair's_order": {"agree": 0, "disagree": 0, "too_close_to_tell": 1}, "mean_difference": 0.245, "mean_absolute_difference_as_percent_of_the_mean_size": 7.6, "mean_absolute_difference_in_changes_between_members_as_percent_of_their_mean_size": 20.0}, "r²SCAN against HSE06": {"on_each_member's_sign": {"agree": 2, "disagree": 0}, "on_each_pair's_order": {"agree": 0, "disagree": 0, "too_close_to_tell": 1}, "mean_difference": -0.185, "mean_absolute_difference_as_percent_of_the_mean_size": 5.8, "mean_absolute_difference_in_changes_between_members_as_percent_of_their_mean_size": 20.0}}}, {"quantity": "the reverse barrier, in eV", "methods_and_checks": ["Plane-wave PAW DFT, with waves that fade out about a cutoff of 510 eV and end at 561, the one k-point (¼, ¼, ¼) and 0.01 eV of Gaussian smearing. A learned potential proposed each route, and r²SCAN and HSE06 each relaxed its ends and its elastic band, unless a member's note says otherwise. The other hybrids are single points on HSE06's path, and the other functionals on r²SCAN's. Each member has its own lowest route, so the partner atoms can differ, as well as what the series changes. A route has a start and an end. Each is this route's own local minimum, with the reactants or the products side by side, and their lowest form can lie well under it. Against 10 measured activation energies of H₂'s reaction with dangling bonds and of the H's loss, with zero-point terms, HSE06 was 0.35 eV off on average (16% of their size). That missed our marks, but beat predicting no change between like cases. The others' mean misses were: HISS 0.36 eV (17%), r²SCAN 0.39 eV (18%). At the Si and Ge of a channel, its barriers counted from H₂ in the gas were on average 0.33 eV too low (21%), and its energies to free an H atom 0.48 eV too high (18%). Some of the measured barriers count from H₂ dissolved in the oxide, which could move that first error by 0.1 eV (6%) either way. Those are all in Si, SiGe, SiC or SiO₂, and no other material's, passivant's or step's energy was checked."], "members": [{"member": "no added charge", "note": "It breaks Si1–Si3 and N130–H236. It forms Si1–N130 and Si3–H236. In HSE06 N130 doesn't end bare, but bonded to Si1 too. In HSE06 and r²SCAN H236 ends on Si3 alone, and not midway in a bond.", "HSE06": 2.46, "HISS": 2.63, "r²SCAN": 2.29, "RPBE": 2.31}, {"member": "+1", "note": "It breaks Si1–Si3 and N130–H236. It forms Si1–N130 and Si3–H236. In r²SCAN N130 doesn't end bare, but bonded to Si1 too. In r²SCAN H236 ends on Si3 alone, and not midway in a bond. The hybrids' values are single points on r²SCAN's path. In HSE06, HISS and r²SCAN throughout the step a carrier stays in the stack's own bands, or on atoms further from the site, so the reacting atoms have another charge than the cell's, and the energies have no correction.", "HSE06": 2.51, "HISS": 2.69, "r²SCAN": 2.33}], "agreement": {"margin": 0.05, "all methods": {"on_each_member's_sign": {"agree": 2, "disagree": 0}, "on_each_pair's_order": {"agree": 0, "disagree": 0, "too_close_to_tell": 1}}, "HISS against HSE06": {"on_each_member's_sign": {"agree": 2, "disagree": 0}, "on_each_pair's_order": {"agree": 0, "disagree": 0, "too_close_to_tell": 1}, "mean_difference": 0.175, "mean_absolute_difference_as_percent_of_the_mean_size": 7.0, "mean_absolute_difference_in_changes_between_members_as_percent_of_their_mean_size": null}, "r²SCAN against HSE06": {"on_each_member's_sign": {"agree": 2, "disagree": 0}, "on_each_pair's_order": {"agree": 0, "disagree": 0, "too_close_to_tell": 1}, "mean_difference": -0.175, "mean_absolute_difference_as_percent_of_the_mean_size": 7.0, "mean_absolute_difference_in_changes_between_members_as_percent_of_their_mean_size": null}}}, {"quantity": "the reaction energy, in eV", "methods_and_checks": ["Plane-wave PAW DFT, with waves that fade out about a cutoff of 510 eV and end at 561, the one k-point (¼, ¼, ¼) and 0.01 eV of Gaussian smearing. A learned potential proposed each route, and r²SCAN and HSE06 each relaxed its ends and its elastic band, unless a member's note says otherwise. The other hybrids are single points on HSE06's path, and the other functionals on r²SCAN's. Each member has its own lowest route, so the partner atoms can differ, as well as what the series changes. A route has a start and an end. Each is this route's own local minimum, with the reactants or the products side by side, and their lowest form can lie well under it. Against 10 measured activation energies of H₂'s reaction with dangling bonds and of the H's loss, with zero-point terms, HSE06 was 0.35 eV off on average (16% of their size). That missed our marks, but beat predicting no change between like cases. The others' mean misses were: HISS 0.36 eV (17%), r²SCAN 0.39 eV (18%). At the Si and Ge of a channel, its barriers counted from H₂ in the gas were on average 0.33 eV too low (21%), and its energies to free an H atom 0.48 eV too high (18%). Some of the measured barriers count from H₂ dissolved in the oxide, which could move that first error by 0.1 eV (6%) either way. Those are all in Si, SiGe, SiC or SiO₂, and no other material's, passivant's or step's energy was checked."], "members": [{"member": "no added charge", "note": "It breaks Si1–Si3 and N130–H236. It forms Si1–N130 and Si3–H236. In HSE06 N130 doesn't end bare, but bonded to Si1 too. In HSE06 and r²SCAN H236 ends on Si3 alone, and not midway in a bond.", "HSE06": 0.73, "HISS": 0.8, "r²SCAN": 0.72, "RPBE": 0.6}, {"member": "+1", "note": "It breaks Si1–Si3 and N130–H236. It forms Si1–N130 and Si3–H236. In r²SCAN N130 doesn't end bare, but bonded to Si1 too. In r²SCAN H236 ends on Si3 alone, and not midway in a bond. The hybrids' values are single points on r²SCAN's path. In HSE06, HISS and r²SCAN throughout the step a carrier stays in the stack's own bands, or on atoms further from the site, so the reacting atoms have another charge than the cell's, and the energies have no correction.", "HSE06": 0.73, "HISS": 0.8, "r²SCAN": 0.71}], "agreement": {"margin": 0.05, "all methods": {"on_each_member's_sign": {"agree": 2, "disagree": 0}, "on_each_pair's_order": {"agree": 0, "disagree": 0, "too_close_to_tell": 1}}, "HISS against HSE06": {"on_each_member's_sign": {"agree": 2, "disagree": 0}, "on_each_pair's_order": {"agree": 0, "disagree": 0, "too_close_to_tell": 1}, "mean_difference": 0.07, "mean_absolute_difference_as_percent_of_the_mean_size": 9.6, "mean_absolute_difference_in_changes_between_members_as_percent_of_their_mean_size": null}, "r²SCAN against HSE06": {"on_each_member's_sign": {"agree": 2, "disagree": 0}, "on_each_pair's_order": {"agree": 0, "disagree": 0, "too_close_to_tell": 1}, "mean_difference": -0.015, "mean_absolute_difference_as_percent_of_the_mean_size": 2.1, "mean_absolute_difference_in_changes_between_members_as_percent_of_their_mean_size": null}}}]}